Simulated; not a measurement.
{"formula": "AgInSe2", "space_group": "R3m", "property": "phonon spectrum", "method": {"name": "harmonic phonons by finite displacements in r²SCAN+rVV10", "program": "Our DFT code for the forces and phonopy 4.13 for the interpolation, with our own scripts for the force constants and sums", "known_error": "In our tests of r²SCAN, 11 of 136 crystals with a measured structure had an imaginary mode, and in 7 crystals whose lowest mode was at 20i to 73i cm⁻¹, VASP's lay within 9 cm⁻¹ of it."}, "notes": ["The force constants are from frozen waves at 4 distinct wavevectors, on a superlattice that is at least 8 Å across. The softest waves were calculated again with more k-points.", "The electrons are smeared by 0.15 eV, which weakens any anomaly that comes from the Fermi surface.", "The zone's boundary is listed only where a wave doubles the cell.", "In a metal an imaginary mode can depend on the functional: in our test on a compound without moments, one of about 70i cm⁻¹ in r²SCAN was a real 75 in PBEsol.", "The k-points can move a metal's low modes far: in our tests a denser mesh raised one by half in one metal, and made a large imaginary one real in another.", "The dispersion's lines are in the reciprocal axes of the conventional cell, and run from Γ up to the wave that doubles the primitive cell. A point with * is interpolated, which is least sure for the lowest branches, and can make a real mode imaginary. On a superlattice under 10 Å across, a low mode with * can be off by half or more, as one was in our test of HfVGe.", "A negative frequency is an imaginary one.", "Wavevectors q are in the reciprocal axes of the conventional cell.", "The remaining notes are on the crystal's structure and ground state.", "r²SCAN+rVV10 puts Cu's and Ag's filled d levels too high, so such a compound's gap is typically 0.6 to 1.1 eV too narrow, and can close."], "caution": "Some of these results are doubtful; see the notes after them.", "structure": {"cell": {"a": 4.316, "c": 20.672}, "sites": [["Ag", "3a", 0, 0, 0], ["In", "3a", 0, 0, 0.4814], ["Se", "3a", 0, 0, 0.36], ["Se", "3a", 0, 0, 0.8666]], "relaxed_in": "r²SCAN+rVV10", "starting_structure": "a calculated one from the Alexandria database"}, "values": {"has_imaginary_modes": true, "most_imaginary_frequency_cm-1": -17, "most_imaginary_at": "q = (0, 1/2, 1)", "highest_frequency_cm-1": 234, "optical_frequencies_at_gamma_cm-1": [26, 26, 71, 154, 154, 155, 178, 178, 228], "frequencies_at_zone_boundary_cm-1": {"q = (0, 1/2, 1)": [-17, 27, 35, 51, 107, 116, 152, 160, 165, 190, 196, 230], "q = (1/2, 0, 1/2)": [-14, 36, 52, 53, 104, 116, 154, 158, 164, 189, 196, 233], "q = (0, 0, 3/2)": [17, 17, 27, 27, 58, 72, 148, 156, 156, 178, 178, 234]}, "dispersion_cm-1": {"(ζ, 0, 0)": {"ζ = 0": [0, 0, 0, 26, 26, 71, 154, 154, 155, 178, 178, 228], "ζ = 3/8*": [-13, 30, 48, 49, 98, 109, 154, 154, 166, 188, 193, 231], "ζ = 3/4*": [7, 26, 42, 55, 82, 91, 148, 155, 163, 184, 187, 232], "ζ = 9/8*": [12, 26, 31, 43, 57, 75, 148, 155, 159, 180, 181, 232], "ζ = 3/2": [-17, 27, 35, 51, 107, 116, 152, 160, 165, 190, 196, 230]}, "(ζ, ζ, 0)": {"ζ = 0": [0, 0, 0, 26, 26, 71, 154, 154, 155, 178, 178, 228], "ζ = 1/6*": [14, 22, 46, 53, 82, 98, 151, 156, 163, 182, 192, 230], "ζ = 1/4*": [22, 31, 44, 76, 96, 115, 154, 160, 162, 180, 202, 231], "ζ = 1/3*": [24, 34, 39, 92, 95, 121, 154, 159, 162, 177, 207, 231], "ζ = 1/2": [-17, 27, 35, 51, 107, 116, 152, 160, 165, 190, 196, 230]}, "(0, 0, ζ)": {"ζ = 0": [0, 0, 0, 26, 26, 71, 154, 154, 155, 178, 178, 228], "ζ = 3/8*": [7, 7, 21, 26, 26, 71, 154, 154, 154, 178, 178, 229], "ζ = 3/4*": [12, 12, 27, 27, 39, 72, 152, 155, 155, 178, 178, 231], "ζ = 9/8*": [16, 16, 27, 27, 52, 72, 149, 156, 156, 178, 178, 233], "ζ = 3/2": [17, 17, 27, 27, 58, 72, 148, 156, 156, 178, 178, 234]}}, "density_of_states": {"bin_width_cm-1": 20, "percent_of_modes": [6, 13, 11, 5, 7, 8, 0, 17, 9, 13, 2, 8], "percent_imaginary": 1.7}, "mean_frequency_cm-1": null, "zero_point_energy_meV_per_atom": null, "vibrational_entropy_J_per_K_mol_atoms": null, "isochoric_heat_capacity_J_per_K_mol_atoms": null}, "measured": ["Measured on AgInSe2 (I-42d): highest zone-centre phonon 219 cm⁻¹ (single crystal, polarised far-infrared reflectivity at room temperature)."], "ground_state": {"method": "r²SCAN+rVV10", "program": "our DFT code", "energy_above_hull_meV_per_atom": 84, "magnetic_order": "none"}, "notes_on_the_results": {"notes": ["There are imaginary modes at 2 of the 4 wavevectors that were calculated. The lowest calculated mode is 17i cm⁻¹ at q = (0, 1/2, 1). It has 65% of its kinetic energy on Ag and 35% on Se, and moves the atoms mostly perpendicular to c. Ag moves furthest. So the crystal, as calculated, would probably distort at 0 K, unless zero-point motion prevents it. Heat can make such a structure stable, which harmonic phonons can't show.", "The sums over the modes don't count as values, since they need every mode to be real. With every imaginary mode, which is 1.7% of all, taken as a real one of the same size, the sums over the zone give a mean frequency of 118 cm⁻¹, a zero-point energy of 21.9 meV per atom, and at 298 K an entropy of 46.9 and a heat capacity of 24.1 J/(K·mol of atoms). The lowest gap in the spectrum runs from 121 to 146 cm⁻¹.", "It's calculated as a metal, without LO–TO splitting, so if the real crystal has a gap, the top of each band of modes may be too low.", "The remaining notes are on the crystal's structure and ground state.", "The crystal lies 84 meV per atom above another structure of this formula, a measured one (COD 1509409) in space group I-42d."]}, "run_times": {"this_property": ["Our DFT code, r²SCAN+rVV10 single point (4 atoms, 1,568 k-points): 33 s on 4 vCPUs (AMD EPYC).", "Our DFT code, r²SCAN+rVV10 single point, 49 runs: from 22 s (4 atoms, 1,568 k-points) to 2.6 min (8 atoms, 2,000 k-points) on 16 vCPUs (AMD EPYC), summing to 57 min.", "phonopy, phonon spectrum and thermal properties from given force constants (4 atoms): 2 s on 4 vCPUs (AMD EPYC).", "phonopy, phonon density of states from given force constants (4 atoms): 1 s on 4 vCPUs (AMD EPYC).", "phonopy, phonon dispersion from given force constants (4 atoms): 1 s on 4 vCPUs (AMD EPYC).", "Together these used 15 vCPU-hours."]}}